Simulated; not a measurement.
{"formula": "BaMg2Sb2", "space_group": "P-3m1", "property": "point defect", "of": {"defect": "interstitial H"}, "method": {"name": "HSE06 supercell at one k-point, with the atoms held where r²SCAN+rVV10 left them after a search in PBEsol, and corrected for its size", "program": "VASP 6.6.1, with our DFT code for the band gap and the permittivities, and pydefect 0.10.1 for the correction", "known_error": "Hydrogen's levels were 0.09 eV from measured ones on average in eight semiconductors."}, "notes": ["Charges from +1 to −1 were calculated, in a supercell of 50 atoms whose images lie 11.6 Å apart. There, at one mean-value k-point, away from Γ, VASP relaxed ten defect structures with PBEsol, and then, with r²SCAN+rVV10, the best at each charge that the defect held. A relaxation stops, often at its first step in the second functional, once it is predicted to gain under 4 meV more in the first or 8 meV in the second, and that gain is counted. One that runs out of steps may have up to 50 meV left. The size correction (after Kumagai and Oba) uses a static permittivity of 13.7 to 15.5 by axis.", "Only its likeliest places were calculated, so a lower one may have been missed. Only the nearest neighbours are listed, so longer bonds may be left out.", "The remaining notes are on the crystal's structure and ground state.", "Without spin–orbit coupling, a narrow gap in r²SCAN+rVV10 of a compound of Sb, Te, Hg or Tl can be too wide as well as too narrow.", "With spin–orbit coupling a gap in r²SCAN+rVV10 is usually too narrow, so it needn't be nearer the real one than the gap without."], "caution": "The crystal's structure or ground state is in some doubt; see the notes after the results.", "structure": {"cell": {"a": 4.773, "c": 8.145}, "sites": [["Ba", "1a", 0, 0, 0], ["Mg", "2d", "1/3", "2/3", 0.3764], ["Sb", "2d", "1/3", "2/3", 0.7316]], "relaxed_in": "r²SCAN+rVV10", "starting_structure": "a measured one from the Crystallography Open Database"}, "values": {"host_band_gap_eV": 1.36, "stable_charges": [1, -1], "transition_levels": [{"charges": "+1/-1", "above_valence_band_eV": 0.49, "below_conduction_band_eV": 0.87}]}, "ground_state": {"method": "r²SCAN+rVV10", "program": "our DFT code", "energy_above_hull_meV_per_atom": 0, "magnetic_order": "none"}, "notes_on_the_results": {"notes": ["VASP then ran HSE06 on four of the defect's structures and on the perfect cell, with the atoms held. Those are the states that were stable in r²SCAN or might become so, and the hybrid hasn't tested any other charge. The valence-band top is the perfect cell's highest level, moved by r²SCAN's step from its k-point to the true top, and the gap of 1.4 eV is HSE06's by our DFT code. These values leave out spin–orbit coupling, which narrows the ground state's gap by 0.21 eV.", "As the Fermi level rises through the gap, the defect's charge goes from +1 to −1. (+1/−1) lies 0.49 eV above the valence-band top and 0.87 eV below the conduction-band bottom. It takes more than one electron at once (negative U), and there the charge 0 lies 0.44 eV higher.", "Counting from the valence-band top, the study from r²SCAN+rVV10's energies, in the same gap, has (+1/−1) at 0.41 eV.", "At a charge of +1, it has 1 Sb at 1.79 Å and 1 Mg at 2.11 Å. At a charge of −1, it has 1 Mg at 1.96 Å and 3 Ba at 2.69 Å.", "The remaining notes are on the crystal's structure and ground state.", "Learned potentials relaxed some other structures of this formula and put them higher, and DFT didn't calculate them, so one may still be lower."]}, "run_times": {"this_property": ["Our DFT code, r²SCAN single point, 2 runs (5 atoms): 6 s (75 k-points) and 9 s (288 k-points) on 4 vCPUs.", "Our DFT code, r²SCAN single point with band energies, 3 runs (5 atoms, 75 k-points): from 7 s (bands at 18 k-points) to 12 s (bands at 68 k-points) on 4 vCPUs (AMD EPYC), summing to 30 s.", "Our DFT code, HSE06 single point with band energies (5 atoms, 144 k-points, bands at 2 k-points): 50 s on 16 vCPUs (AMD EPYC).", "Our DFT code, r²SCAN single point with band energies (5 atoms, 144 k-points, bands at 4 k-points): 7 s on 4 vCPUs (AMD EPYC).", "Our DFT code, r²SCAN DFPT Γ-point phonons, permittivity and Born charges with their ground state (5 atoms, 144 k-points, 405-point k-mesh for the density and further k-points of its own for the field's response): 33 s on 16 vCPUs (AMD EPYC).", "pydefect, finite-size charge corrections, 15 runs: 2 to 4 s each on 4 vCPUs, summing to 33 s.", "Its runs, timed or not, include those on the perfect crystal, and the semilocal search for the defect's structures."]}}